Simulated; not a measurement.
{"formula": "LaFeSi2", "space_group": "Cmcm", "property": "surface energy and work function", "of": {"face": "(0 1 0)", "terminations": ["La, with Si at 1.17 Å beneath it as cut", "Si, with 2 Fe at 1.13 Å beneath it as cut"]}, "method": {"name": "r²SCAN on a slab", "program": "dft", "known_error": "In our r²SCAN tests on four faces of Fe and Ni, work functions were 0.25 to 1.0 eV too low, and Fe's mean surface energy matched measurement; other magnets' are untested."}, "notes": ["The slab was started in the crystal's magnetic order, and no other was tried at the face.", "The surface stress is rough: in our test on one face of a metal, it went from 0.8 to 1.9 N/m with the mesh and the thickness.", "The moments are sizes, for each element's outermost atoms, however deep those lie. Each is within a sphere whose radius is about 0.4 of its atom's shortest bond, so a change in that bond at the face changes the value by that alone.", "The cut breaks 23.1 La–Fe (3.23 to 3.27 Å), 23.1 La–Si (3.22 to 3.26 Å) and 5.8 Si–Si (2.54 Å) bonds per nm², for the two new faces together.", "The slab's two sides differ, so its energy and stress are their means, and any pair of numbers is in the order of the terminations.", "The slab is bare and stoichiometric. A learned potential (PET-OMat) chose its cut and starting positions, from which r²SCAN relaxed it, with its middle held. A reconstruction may have been missed, and no other thickness was tried.", "The remaining notes are on the crystal's structure and ground state.", "r²SCAN puts the magnetic metals Cr, Fe and Co too low in energy beside many of their compounds, so one that has been made can seem unstable, most of all where that element is among its competing phases.", "r²SCAN can give a metal moments that are too large, or that the real one lacks, and can choose the wrong order."], "caution": "The crystal's structure or ground state is in some doubt; see the notes after the results.", "structure": {"cell": {"a": 4.224, "b": 17.22, "c": 4.091}, "sites": [["La", "4c", 0, 0.1051, 0.25], ["Fe", "4c", 0, 0.7498, 0.25], ["Si", "4c", 0, 0.3158, 0.25], ["Si", "4c", 0, 0.4632, 0.25]], "relaxed_in": "r²SCAN", "starting_structure": "a calculated one from the Materials Project", "slab": {"atoms": 32, "thickness_A": 17.2, "surface_cell": {"a": 5.84, "b": 5.93, "gamma": 88.2}}}, "values": {"mean_surface_energy_J_per_m2": 1.45, "work_function_eV": [2.44, 4.99], "mean_tensile_surface_stress_averaged_over_directions_N_per_m": 0.2, "outer_atoms_move_out_from_slab_middle_A": [{"La": -0.2}, {"Si": -0.28}], "moment_within_spheres_of_topmost_atoms_μB": [{"Fe": 2.29}, {"Fe": 2.08}], "their_moment_within_spheres_in_the_crystal_μB": [{"Fe": 2.28}, {"Fe": 2.28}]}, "ground_state": {"method": "r²SCAN", "program": "dft", "energy_above_hull_meV_per_atom": 3, "magnetic_order": "antiferromagnetic"}, "notes_on_the_results": {"notes": ["Another cut of this face gives 1.36 J/m², as the mean of its two sides.", "The remaining notes are on the crystal's structure and ground state.", "In its magnetic order, a distortion strains the crystal by up to 0.8%, which is averaged out in the structure that is given."]}, "run_times": {"this_property": ["The learned potential PET-OMat, first guess at the structure, which DFT may not use (16 atoms): 8 s on 4 vCPUs (AMD EPYC).", "The learned potential PET-OMat, screening and relaxations of candidate slabs, 4 runs: from 35 s (at most 96 atoms, 1 face) to 4.1 min (at most 96 atoms, 13 faces) on 16 vCPUs (AMD EPYC), summing to 6.6 min.", "r²SCAN relaxation in a fixed cell, 4 runs (spin-polarised, cell with vacuum): from 2.2 min (64 atoms, 15 k-points, 7 steps) to 7.5 min (64 atoms, 28 k-points, 6 steps) on 16 vCPUs (AMD EPYC), summing to 16 min.", "r²SCAN single point, 8 runs (spin-polarised): from 91 s (16 atoms, 700 k-points) to 15 min (80 atoms, 28 k-points, cell with vacuum) on 16 vCPUs (AMD EPYC), summing to 40 min.", "Together these used 17 vCPU-hours.", "These runs were for 4 cuts of its faces together."]}}